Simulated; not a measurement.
{"formula": "Ba3ScIr2O9", "space_group": "P-3m1", "property": "Mössbauer parameters", "of": {"nucleus": "193Ir"}, "method": {"name": "r²SCAN", "program": "dft", "known_error": "These runs use the DFT code's usual PAW data, as the ground state did."}, "notes": ["The hyperfine field rests on the calculated magnetic order, leaves out its orbital and dipolar parts, which can be as large, and isn't given as a value. It has hardly been tested at this nucleus, and may be several times off.", "Spin–orbit coupling is left out, which can move the gradients at and beside Ir. In our tests it moved some heavy elements' by next to nothing, and Bi's in Bi₂Se₃ by over half.", "The gradients are those of the magnetic state, whose order, uneven filling of the orbitals or slight distortion can give a site a gradient or an asymmetry that the structure's symmetry forbids.", "The gradient at Ir depends on how its open d shell is filled, which spin–orbit coupling, left out here, can change. In our tests on four salts of Fe with nearly degenerate d orbitals, the splittings were mostly 1.6 to 3 times too large.", "The remaining notes are on the crystal's structure and ground state.", "Without a U, r²SCAN can turn an insulating oxide or halide with moments into a metal.", "The magnetic orders were compared without spin–orbit coupling, which is strong on Ir, and can change which is lowest.", "r²SCAN can give a metal moments that are too large, or that the real one lacks, and can choose the wrong order."], "caution": "Some of these results are doubtful; see the notes after them.", "values": {"sites": {"Ir": {"isomer_shift_mm_per_s": -0.83, "quadrupole_splitting_mm_per_s": 0.02, "contact_hyperfine_field_T": null}}}, "structure": {"cell": {"a": 5.736, "c": 7.021}, "sites": [["Ba", "1a", 0, 0, 0], ["Ba", "2d", "1/3", "2/3", 0.3333], ["Sc", "1b", 0, 0, 0.5], ["Ir", "2d", "1/3", "2/3", 0.8358], ["O", "3e", 0.5, 0, 0], ["O", "6i", 0.1721, 0.8279, 0.6727]], "relaxed_in": "r²SCAN", "starting_structure": "a calculated one from the Alexandria database"}, "ground_state": {"method": "r²SCAN", "program": "dft", "energy_above_hull_meV_per_atom": 19, "magnetic_order": "ferromagnetic"}, "notes_on_the_results": {"notes": ["The parameters are for atoms at rest. Velocities are for the γ ray of 73 keV. The splitting has the sign of eQVzz, for the ground level's tabulated quadrupole moment Q of +751 mb (Stone, IAEA, INDC(NDS)-0833, 2021).", "At Ir, a coarser mesh of k-points changes the quadrupole splitting by 0.01 mm/s.", "So its gradient, in 10²¹ V/m², isn't given as a value: Vzz = +0.100 along c and η = 0.", "At Ir the calculation gives a contact hyperfine field of −46.9 T, counted as positive along the crystal's net spin moment.", "By Löwdin's projections in the DFT code, Ir's d orbitals hold 6.90 electrons, and dxy + dx²−y² − (dxz + dyz)/2 − dz² is +0.01, with z along the axis of Vzz. These counts move charge from anions to cations, so they compare only between sites with like neighbours, and to about 0.03 electron. A positive imbalance makes Vzz more positive, but uneven p orbitals, which aren't counted, often outweigh it.", "The isomer shift is against Ir metal, from the density at the nucleus by a straight line that is fitted to the measured shifts of 7 sites. So few sites make the known error itself unsure, and five of them are complex ions, which we calculated in salts of our own choice.", "The remaining notes are on the crystal's structure and ground state.", "The Ir ions lie on a symmetry axis and, by a rough count from the net moment, may have their d level partly filled, and no run started from a Jahn–Teller distortion that alternates from ion to ion. So r²SCAN could have missed a gap that needs such a distortion, or an order of the orbitals or charges."]}, "run_times": {"this_property": ["r²SCAN single point with electric field gradients (15 atoms, 972 k-points, spin-polarised): 66 s on 4 vCPUs (Intel Xeon).", "r²SCAN single point with electric field gradients on a coarser k-mesh as a check (15 atoms, 525 k-points, spin-polarised): 91 s on 4 vCPUs (Intel Xeon).", "r²SCAN single point (15 atoms, 576 k-points, spin-polarised): 27 s on 16 vCPUs (AMD EPYC).", "Together these used 18 vCPU-minutes."]}}